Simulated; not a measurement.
{"material": "amorphous Y₀.₉Be₀.₁O₁.₄₅ on GaN", "family": "amorphous insulators on GaN and silicon carbide", "design": {"channel": "GaN", "host": "Y", "guest": "Be", "share": 0.1, "nitrogen": 0}, "what": "one periodic stack of amorphous Y₀.₉Be₀.₁O₁.₄₅ and GaN(0001), with two interfaces", "formula": "Be4Ga120Y38H18N120O70", "method": "Quenched from the melt with the learned potential PET-MAD, and partly relaxed in r²SCAN with the channel's inner planes held. The barriers use this stack's line-up, HSE06 edges for the channel, and dielectric-dependent PBE0 edges for the vibrating glass. The channel is two mirrored halves, whose backs are capped with hydrogen and face each other across a gap.", "check_against_measurements": {"summary": "Barriers for holes were compared with 18 photoemission values from three groups, mostly of simple oxides on GaN. A change of insulator within one group's values was 0.63 eV off, against 1.03 eV for predicting no change, but among the metal oxides alone it was hardly better than predicting no change. Barriers for electrons failed the same check (1.6 eV off, no better than no change), and oxynitrides, the interface's own dipole and the other properties are unchecked.", "properties": {"barrier for holes": {"bar": "missed, with an error in a change of 0.63 eV, where 0.5 was allowed and predicting no change gives 1.03", "least_change_taken_as_resolved": "0.65 eV"}}, "failed": {"barrier for electrons": "an error in a change of 1.63 eV, against a bar of 0.50 and 1.60 for predicting no change"}}, "known_limit": "Against 12 measured cases on GaN and SiC, ten of this method's conduction edges were within about 0.8 eV, as often high as low. MgO's was about 3 eV too low, and that of an oxide of Al and Ti 1.5 eV too high. So a change in the barrier for electrons between insulators was no better than predicting none.", "caveats": ["By our own rule, a cell is partly crystallised if its cations' strongest Bragg peak is over half a perfect crystal's. Glassy ones have 0.15 to 0.4 of it, and some lie between.", "The hybrid's gaps of these glasses can miss those of real films by about 2 eV either way. Silica's is 9.9 eV against a measured 8.9 (Afanas'ev and Stesmans, 2000), and MgO's barriers on GaN are 2.3 eV for holes and 0.1 for electrons, against a measured 1.2 and 2.8 (Supardan and colleagues, 2019)."], "quench_ps": 13.8, "partly_crystallised": false, "strongest_bragg_peak_of_the_cations": 0.29, "barriers_ev": {"electrons": 1.599, "holes": 0.964}, "r2scan_gap_at_one_k_point_ev": 2.234, "largest_force_left_ev_angstrom": 0.027, "structure_from_learned_potential": {"lattice_angstrom": [[9.567, 5.524, 0.0], [-9.567, 5.524, 0.0], [0.0, 0.0, 45.834]], "sites_fractional": [["Ga", 0.9977, 0.5033, 0.6111], ["Ga", 0.1644, 0.835, 0.6123], ["Ga", 0.9961, 0.004, 0.6127], ["Ga", 0.1642, 0.3337, 0.611], ["Ga", 0.3313, 0.6641, 0.6107], ["Ga", 0.333, 0.1719, 0.613], ["Ga", 0.5004, 0.5018, 0.6113], ["Ga", 0.6665, 0.8341, 0.6138], ["Ga", 0.5014, 0.0016, 0.6137], ["Ga", 0.6616, 0.333, 0.6113], ["Ga", 0.8382, 0.671, 0.6113], ["Ga", 0.829, 0.1671, 0.6137], ["N", 0.1652, 0.669, 0.5977], ["N", 0.334, 0.0032, 0.5996], ["N", 0.1657, 0.1688, 0.5982], ["N", 0.332, 0.4988, 0.5974], ["N", 0.4986, 0.8327, 0.5991], ["N", 0.4971, 0.3346, 0.5975], ["N", 0.6685, 0.6691, 0.5984], ["N", 0.8294, 0.0018, 0.5986], ["N", 0.6644, 0.1664, 0.5982], ["N", 0.8313, 0.5, 0.5979], ["N", 0.002, 0.8402, 0.5979], ["N", 0.9965, 0.3338, 0.5985], ["Ga", 0.1664, 0.6672, 0.5552], ["Ga", 0.3339, 0.0007, 0.5563], ["Ga", 0.1667, 0.1667, 0.5556], ["Ga", 0.3333, 0.4997, 0.555], ["Ga", 0.5005, 0.8339, 0.556], ["Ga", 0.4994, 0.3333, 0.5553], ["Ga", 0.667, 0.6675, 0.5558], ["Ga", 0.8328, 0.0003, 0.556], ["Ga", 0.6666, 0.1662, 0.5558], ["Ga", 0.8329, 0.4998, 0.5553], ["Ga", 0.0005, 0.8346, 0.5555], ["Ga", 0.999, 0.3328, 0.5556], ["N", 0.0, 0.5, 0.5415], ["N", 0.1667, 0.8333, 0.5415], ["N", 0.0, 0.0, 0.5415], ["N", 0.1667, 0.3333, 0.5415], ["N", 0.3333, 0.6667, 0.5415], ["N", 0.3333, 0.1667, 0.5415], ["N", 0.5, 0.5, 0.5415], ["N", 0.6667, 0.8333, 0.5415], ["N", 0.5, 0.0, 0.5415], ["N", 0.6667, 0.3333, 0.5415], ["N", 0.8333, 0.6667, 0.5415], ["N", 0.8333, 0.1667, 0.5415], ["Ga", 0.0, 0.5, 0.4988], ["Ga", 0.1667, 0.8333, 0.4988], ["Ga", 0.0, 0.0, 0.4988], ["Ga", 0.1667, 0.3333, 0.4988], ["Ga", 0.3333, 0.6667, 0.4988], ["Ga", 0.3333, 0.1667, 0.4988], ["Ga", 0.5, 0.5, 0.4988], ["Ga", 0.6667, 0.8333, 0.4988], ["Ga", 0.5, 0.0, 0.4988], ["Ga", 0.6667, 0.3333, 0.4988], ["Ga", 0.8333, 0.6667, 0.4988], ["Ga", 0.8333, 0.1667, 0.4988], ["N", 0.1667, 0.6667, 0.4849], ["N", 0.3333, 1.0, 0.4849], ["N", 0.1667, 0.1667, 0.4849], ["N", 0.3333, 0.5, 0.4849], ["N", 0.5, 0.8333, 0.4849], ["N", 0.5, 0.3333, 0.4849], ["N", 0.6667, 0.6667, 0.4849], ["N", 0.8333, 1.0, 0.4849], ["N", 0.6667, 0.1667, 0.4849], ["N", 0.8333, 0.5, 0.4849], ["N", 0.0, 0.8333, 0.4849], ["N", 1.0, 0.3333, 0.4849], ["Ga", 0.1667, 0.6667, 0.4422], ["Ga", 0.3333, 1.0, 0.4422], ["Ga", 0.1667, 0.1667, 0.4422], ["Ga", 0.3333, 0.5, 0.4422], ["Ga", 0.5, 0.8333, 0.4422], ["Ga", 0.5, 0.3333, 0.4422], ["Ga", 0.6667, 0.6667, 0.4422], ["Ga", 0.8333, 1.0, 0.4422], ["Ga", 0.6667, 0.1667, 0.4422], ["Ga", 0.8333, 0.5, 0.4422], ["Ga", 0.0, 0.8333, 0.4422], ["Ga", 1.0, 0.3333, 0.4422], ["N", 0.0, 0.5, 0.4282], ["N", 0.1667, 0.8333, 0.4282], ["N", 0.0, 0.0, 0.4282], ["N", 0.1667, 0.3333, 0.4282], ["N", 0.3333, 0.6667, 0.4282], ["N", 0.3333, 0.1667, 0.4282], ["N", 0.5, 0.5, 0.4282], ["N", 0.6667, 0.8333, 0.4282], ["N", 0.5, 0.0, 0.4282], ["N", 0.6667, 0.3333, 0.4282], ["N", 0.8333, 0.6667, 0.4282], ["N", 0.8333, 0.1667, 0.4282], ["Ga", 0.0, 0.5, 0.3855], ["Ga", 0.1667, 0.8333, 0.3855], ["Ga", 0.0, 0.0, 0.3855], ["Ga", 0.1667, 0.3333, 0.3855], ["Ga", 0.3333, 0.6667, 0.3855], ["Ga", 0.3333, 0.1667, 0.3855], ["Ga", 0.5, 0.5, 0.3855], ["Ga", 0.6667, 0.8333, 0.3855], ["Ga", 0.5, 0.0, 0.3855], ["Ga", 0.6667, 0.3333, 0.3855], ["Ga", 0.8333, 0.6667, 0.3855], ["Ga", 0.8333, 0.1667, 0.3855], ["N", 0.1667, 0.6667, 0.3715], ["N", 0.3333, 1.0, 0.3715], ["N", 0.1667, 0.1667, 0.3715], ["N", 0.3333, 0.5, 0.3715], ["N", 0.5, 0.8333, 0.3715], ["N", 0.5, 0.3333, 0.3715], ["N", 0.6667, 0.6667, 0.3715], ["N", 0.8333, 1.0, 0.3715], ["N", 0.6667, 0.1667, 0.3715], ["N", 0.8333, 0.5, 0.3715], ["N", 0.0, 0.8333, 0.3715], ["N", 1.0, 0.3333, 0.3715], ["H", 0.3333, 1.0, 0.3493], ["H", 0.1667, 0.1667, 0.3493], ["H", 0.3333, 0.5, 0.3493], ["H", 0.5, 0.8333, 0.3493], ["H", 0.6667, 0.6667, 0.3493], ["H", 0.6667, 0.1667, 0.3493], ["H", 0.8333, 0.5, 0.3493], ["H", 0.0, 0.8333, 0.3493], ["H", 1.0, 0.3333, 0.3493], ["Ga", 0.9981, 0.4929, 0.0027], ["Ga", 0.1612, 0.8232, 0.0031], ["Ga", 0.0032, 0.9954, 0.001], ["Ga", 0.1648, 0.3305, 0.0012], ["Ga", 0.3325, 0.6625, 0.9984], ["Ga", 0.3367, 0.168, 0.0021], ["Ga", 0.4986, 0.4952, 0.0009], ["Ga", 0.6662, 0.8266, 0.9986], ["Ga", 0.4998, 0.0003, 0.9974], ["Ga", 0.6716, 0.3363, 0.9995], ["Ga", 0.835, 0.6619, 0.0002], ["Ga", 0.8342, 0.1627, 0.998], ["N", 0.1678, 0.6596, 0.0151], ["N", 0.3325, 0.9966, 0.0134], ["N", 0.1674, 0.1644, 0.015], ["N", 0.3323, 0.4976, 0.014], ["N", 0.5003, 0.8327, 0.0118], ["N", 0.5035, 0.3313, 0.0145], ["N", 0.6669, 0.6629, 0.0138], ["N", 0.8335, 0.995, 0.0128], ["N", 0.6671, 0.1648, 0.0121], ["N", 0.8342, 0.4979, 0.0156], ["N", 0.9972, 0.8291, 0.0151], ["N", 0.9976, 0.3255, 0.0147], ["Ga", 0.1672, 0.6652, 0.0572], ["Ga", 0.3341, 0.9996, 0.0565], ["Ga", 0.1668, 0.1665, 0.0572], ["Ga", 0.3332, 0.5003, 0.0566], ["Ga", 0.5001, 0.8334, 0.0555], ["Ga", 0.5011, 0.3335, 0.057], ["Ga", 0.6671, 0.6667, 0.0564], ["Ga", 0.8331, 0.9995, 0.056], ["Ga", 0.6669, 0.1665, 0.0556], ["Ga", 0.8329, 0.4998, 0.0573], ["Ga", 0.999, 0.8327, 0.0573], ["Ga", 0.9993, 0.3316, 0.057], ["N", 0.0, 0.5, 0.0706], ["N", 0.1667, 0.8333, 0.0706], ["N", 0.0, 0.0, 0.0706], ["N", 0.1667, 0.3333, 0.0706], ["N", 0.3333, 0.6667, 0.0706], ["N", 0.3333, 0.1667, 0.0706], ["N", 0.5, 0.5, 0.0706], ["N", 0.6667, 0.8333, 0.0706], ["N", 0.5, 0.0, 0.0706], ["N", 0.6667, 0.3333, 0.0706], ["N", 0.8333, 0.6667, 0.0706], ["N", 0.8333, 0.1667, 0.0706], ["Ga", 0.0, 0.5, 0.1133], ["Ga", 0.1667, 0.8333, 0.1133], ["Ga", 0.0, 0.0, 0.1133], ["Ga", 0.1667, 0.3333, 0.1133], ["Ga", 0.3333, 0.6667, 0.1133], ["Ga", 0.3333, 0.1667, 0.1133], ["Ga", 0.5, 0.5, 0.1133], ["Ga", 0.6667, 0.8333, 0.1133], ["Ga", 0.5, 0.0, 0.1133], ["Ga", 0.6667, 0.3333, 0.1133], ["Ga", 0.8333, 0.6667, 0.1133], ["Ga", 0.8333, 0.1667, 0.1133], ["N", 0.1667, 0.6667, 0.1273], ["N", 0.3333, 1.0, 0.1273], ["N", 0.1667, 0.1667, 0.1273], ["N", 0.3333, 0.5, 0.1273], ["N", 0.5, 0.8333, 0.1273], ["N", 0.5, 0.3333, 0.1273], ["N", 0.6667, 0.6667, 0.1273], ["N", 0.8333, 1.0, 0.1273], ["N", 0.6667, 0.1667, 0.1273], ["N", 0.8333, 0.5, 0.1273], ["N", 0.0, 0.8333, 0.1273], ["N", 1.0, 0.3333, 0.1273], ["Ga", 0.1667, 0.6667, 0.17], ["Ga", 0.3333, 1.0, 0.17], ["Ga", 0.1667, 0.1667, 0.17], ["Ga", 0.3333, 0.5, 0.17], ["Ga", 0.5, 0.8333, 0.17], ["Ga", 0.5, 0.3333, 0.17], ["Ga", 0.6667, 0.6667, 0.17], ["Ga", 0.8333, 1.0, 0.17], ["Ga", 0.6667, 0.1667, 0.17], ["Ga", 0.8333, 0.5, 0.17], ["Ga", 0.0, 0.8333, 0.17], ["Ga", 1.0, 0.3333, 0.17], ["N", 0.0, 0.5, 0.184], ["N", 0.1667, 0.8333, 0.184], ["N", 0.0, 0.0, 0.184], ["N", 0.1667, 0.3333, 0.184], ["N", 0.3333, 0.6667, 0.184], ["N", 0.3333, 0.1667, 0.184], ["N", 0.5, 0.5, 0.184], ["N", 0.6667, 0.8333, 0.184], ["N", 0.5, 0.0, 0.184], ["N", 0.6667, 0.3333, 0.184], ["N", 0.8333, 0.6667, 0.184], ["N", 0.8333, 0.1667, 0.184], ["Ga", 0.0, 0.5, 0.2267], ["Ga", 0.1667, 0.8333, 0.2267], ["Ga", 0.0, 0.0, 0.2267], ["Ga", 0.1667, 0.3333, 0.2267], ["Ga", 0.3333, 0.6667, 0.2267], ["Ga", 0.3333, 0.1667, 0.2267], ["Ga", 0.5, 0.5, 0.2267], ["Ga", 0.6667, 0.8333, 0.2267], ["Ga", 0.5, 0.0, 0.2267], ["Ga", 0.6667, 0.3333, 0.2267], ["Ga", 0.8333, 0.6667, 0.2267], ["Ga", 0.8333, 0.1667, 0.2267], ["N", 0.1667, 0.6667, 0.2406], ["N", 0.3333, 1.0, 0.2406], ["N", 0.1667, 0.1667, 0.2406], ["N", 0.3333, 0.5, 0.2406], ["N", 0.5, 0.8333, 0.2406], ["N", 0.5, 0.3333, 0.2406], ["N", 0.6667, 0.6667, 0.2406], ["N", 0.8333, 1.0, 0.2406], ["N", 0.6667, 0.1667, 0.2406], ["N", 0.8333, 0.5, 0.2406], ["N", 0.0, 0.8333, 0.2406], ["N", 1.0, 0.3333, 0.2406], ["H", 0.3333, 1.0, 0.2629], ["H", 0.1667, 0.1667, 0.2629], ["H", 0.3333, 0.5, 0.2629], ["H", 0.5, 0.8333, 0.2629], ["H", 0.6667, 0.6667, 0.2629], ["H", 0.6667, 0.1667, 0.2629], ["H", 0.8333, 0.5, 0.2629], ["H", 0.0, 0.8333, 0.2629], ["H", 1.0, 0.3333, 0.2629], ["O", 0.4754, 0.8454, 0.7121], ["Y", 0.6036, 0.7256, 0.8615], ["O", 0.5054, 0.9921, 0.6544], ["Y", 0.4948, 0.1776, 0.6831], ["O", 0.9747, 0.3525, 0.7081], ["Y", 0.6865, 0.655, 0.6748], ["O", 0.5243, 0.4933, 0.8503], ["O", 0.3212, 0.9855, 0.6996], ["O", 0.8403, 0.1487, 0.9579], ["O", 0.1927, 0.3628, 0.8353], ["O", 0.3918, 0.6532, 0.8404], ["O", 0.6332, 0.2056, 0.7732], ["Y", 0.7985, 0.2088, 0.7453], ["O", 0.1256, 0.1806, 0.7762], ["O", 0.3288, 0.1874, 0.6537], ["O", 0.598, 0.4154, 0.8999], ["Y", 0.8295, 0.9261, 0.8108], ["Y", 0.3334, 0.8112, 0.6766], ["O", 0.3235, 0.3406, 0.8917], ["O", 0.2636, 0.0623, 0.7539], ["O", 0.3262, 0.6528, 0.9577], ["Y", 0.3013, 0.8912, 0.743], ["O", 0.8155, 0.5424, 0.7783], ["O", 0.0008, 0.8534, 0.7108], ["O", 0.4651, 0.3265, 0.7096], ["Y", 0.5995, 0.0429, 0.8038], ["O", 0.1487, 0.6982, 0.8461], ["O", 0.9469, 0.1093, 0.8382], ["Y", 0.2972, 0.7399, 0.8068], ["O", 0.9545, 0.3541, 0.8701], ["O", 0.8999, 0.5149, 0.9159], ["O", 0.4173, 0.2909, 0.796], ["O", 0.6724, 0.1754, 0.7043], ["Y", 0.9944, 0.1907, 0.6818], ["Y", 0.1531, 0.0075, 0.6778], ["Y", 0.8183, 0.3604, 0.6784], ["O", 0.4814, 0.0078, 0.9562], ["O", 0.3188, 0.1739, 0.9611], ["O", 0.0433, 0.0165, 0.96], ["Y", 0.8559, 0.9909, 0.9345], ["O", 0.168, 0.0204, 0.846], ["Be", 0.1536, 0.4993, 0.6549], ["Y", 0.2762, 0.977, 0.9404], ["O", 0.9739, 0.4711, 0.9631], ["O", 0.6701, 0.8156, 0.9579], ["O", 0.2961, 0.6303, 0.6509], ["O", 0.5028, 0.5097, 0.6515], ["Y", 0.3219, 0.4564, 0.9302], ["O", 0.1614, 0.4877, 0.91], ["Y", 0.1358, 0.1836, 0.8666], ["Y", 0.7877, 0.4077, 0.8729], ["Y", 0.6662, 0.9709, 0.6871], ["O", 0.5588, 0.5807, 0.7728], ["O", 0.8018, 0.7616, 0.8388], ["Y", 0.5002, 0.823, 0.9286], ["O", 0.2993, 0.8142, 0.9086], ["O", 0.6555, 0.9217, 0.8356], ["O", 0.1609, 0.3003, 0.9607], ["Be", 0.4761, 0.4125, 0.8793], ["O", 0.9759, 0.1457, 0.9016], ["O", 0.5118, 0.6394, 0.9083], ["O", 0.6555, 0.7235, 0.7169], ["O", 0.693, 0.3683, 0.9594], ["Y", 0.1736, 0.5222, 0.8628], ["O", 0.9723, 0.3741, 0.7695], ["O", 0.8623, 0.6781, 0.6507], ["O", 0.6841, 0.2141, 0.8384], ["O", 0.8226, 0.5105, 0.8342], ["O", 0.7211, 0.2116, 0.9037], ["Y", 0.4022, 0.484, 0.8117], ["O", 0.8235, 0.1743, 0.6543], ["Y", 0.023, 0.2669, 0.8016], ["Y", 0.9994, 0.6829, 0.687], ["O", 0.1583, 0.3603, 0.6527], ["Y", 0.3385, 0.2868, 0.7481], ["Y", 0.2627, 0.06, 0.8015], ["O", 0.8403, 0.6398, 0.9604], ["Y", 0.7633, 0.6451, 0.7464], ["O", 0.6866, 0.9167, 0.8987], ["Be", 0.8492, 0.4986, 0.95], ["Y", 0.13, 0.6415, 0.9335], ["Y", 0.6599, 0.3691, 0.8033], ["Y", 0.0056, 0.0104, 0.7425], ["O", 0.3165, 0.4802, 0.7224], ["O", 0.1719, 0.6906, 0.7157], ["O", 0.4538, 0.8599, 0.7728], ["Y", 0.6592, 0.5888, 0.9332], ["O", 0.8099, 0.0816, 0.7824], ["O", 0.0037, 0.0352, 0.6521], ["O", 0.6481, 0.3243, 0.6509], ["O", 0.0165, 0.5067, 0.6529], ["O", 0.491, 0.4855, 0.9611], ["Y", 0.1334, 0.4967, 0.7388], ["Be", 0.1727, 0.1671, 0.9592], ["Y", 0.9408, 0.3163, 0.9225], ["O", 0.671, 0.8286, 0.654], ["O", 0.3876, 0.9738, 0.8241], ["Y", 0.7807, 0.1074, 0.8668], ["O", 0.142, 0.7953, 0.9637], ["O", 0.3636, 0.0845, 0.9004], ["Y", 0.9449, 0.696, 0.8112], ["O", 0.8532, 0.056, 0.7174], ["O", 0.8992, 0.8375, 0.7749], ["O", 0.7997, 0.54, 0.7049], ["O", 0.1603, 0.1773, 0.7077], ["Y", 0.3416, 0.3804, 0.6813], ["Y", 0.5599, 0.2257, 0.9248], ["Y", 0.2817, 0.9221, 0.8657], ["O", 0.2795, 0.5604, 0.7796], ["O", 0.1616, 0.8319, 0.653], ["O", 0.1626, 0.8096, 0.7852], ["Y", 0.4771, 0.6879, 0.7448]]}, "structure_after_r2scan": {"lattice_angstrom": [[9.567, 5.524, 0.0], [-9.567, 5.524, 0.0], [0.0, 0.0, 45.834]], "sites_fractional": [["Ga", 0.9979, 0.5046, 0.6111], ["Ga", 0.1645, 0.8364, 0.6124], ["Ga", 0.9963, 0.0056, 0.6126], ["Ga", 0.1645, 0.3353, 0.611], ["Ga", 0.3318, 0.6658, 0.6109], ["Ga", 0.3333, 0.1732, 0.6129], ["Ga", 0.5007, 0.5032, 0.6114], ["Ga", 0.6669, 0.8357, 0.6138], ["Ga", 0.5015, 0.0027, 0.6138], ["Ga", 0.6619, 0.3342, 0.6114], ["Ga", 0.8381, 0.672, 0.6114], ["Ga", 0.8292, 0.1686, 0.6136], ["N", 0.1656, 0.6706, 0.5977], ["N", 0.3343, 0.0044, 0.5996], ["N", 0.1661, 0.1705, 0.5982], ["N", 0.3324, 0.5004, 0.5975], ["N", 0.4989, 0.8341, 0.5991], ["N", 0.4977, 0.3361, 0.5975], ["N", 0.6688, 0.6705, 0.5984], ["N", 0.8298, 0.0033, 0.5985], ["N", 0.6645, 0.1676, 0.5982], ["N", 0.8317, 0.5014, 0.5979], ["N", 0.0019, 0.8413, 0.598], ["N", 0.9972, 0.3355, 0.5984], ["Ga", 0.1665, 0.6675, 0.5553], ["Ga", 0.3339, 0.0008, 0.5564], ["Ga", 0.1668, 0.167, 0.5557], ["Ga", 0.3333, 0.4998, 0.5552], ["Ga", 0.5005, 0.834, 0.5561], ["Ga", 0.4994, 0.3334, 0.5554], ["Ga", 0.6671, 0.6676, 0.5559], ["Ga", 0.8327, 0.0004, 0.5561], ["Ga", 0.6664, 0.1663, 0.5559], ["Ga", 0.833, 0.5, 0.5554], ["Ga", 0.0006, 0.8349, 0.5556], ["Ga", 0.999, 0.333, 0.5557], ["N", 0.0, 0.5, 0.5415], ["N", 0.1667, 0.8333, 0.5415], ["N", 0.0, 0.0, 0.5415], ["N", 0.1667, 0.3333, 0.5415], ["N", 0.3333, 0.6667, 0.5415], ["N", 0.3333, 0.1667, 0.5415], ["N", 0.5, 0.5, 0.5415], ["N", 0.6667, 0.8333, 0.5415], ["N", 0.5, 0.0, 0.5415], ["N", 0.6667, 0.3333, 0.5415], ["N", 0.8333, 0.6667, 0.5415], ["N", 0.8333, 0.1667, 0.5415], ["Ga", 0.0, 0.5, 0.4988], ["Ga", 0.1667, 0.8333, 0.4988], ["Ga", 0.0, 0.0, 0.4988], ["Ga", 0.1667, 0.3333, 0.4988], ["Ga", 0.3333, 0.6667, 0.4988], ["Ga", 0.3333, 0.1667, 0.4988], ["Ga", 0.5, 0.5, 0.4988], ["Ga", 0.6667, 0.8333, 0.4988], ["Ga", 0.5, 0.0, 0.4988], ["Ga", 0.6667, 0.3333, 0.4988], ["Ga", 0.8333, 0.6667, 0.4988], ["Ga", 0.8333, 0.1667, 0.4988], ["N", 0.1667, 0.6667, 0.4849], ["N", 0.3333, 1.0, 0.4849], ["N", 0.1667, 0.1667, 0.4849], ["N", 0.3333, 0.5, 0.4849], ["N", 0.5, 0.8333, 0.4849], ["N", 0.5, 0.3333, 0.4849], ["N", 0.6667, 0.6667, 0.4849], ["N", 0.8333, 1.0, 0.4849], ["N", 0.6667, 0.1667, 0.4849], ["N", 0.8333, 0.5, 0.4849], ["N", 0.0, 0.8333, 0.4849], ["N", 1.0, 0.3333, 0.4849], ["Ga", 0.1667, 0.6667, 0.4422], ["Ga", 0.3333, 1.0, 0.4422], ["Ga", 0.1667, 0.1667, 0.4422], ["Ga", 0.3333, 0.5, 0.4422], ["Ga", 0.5, 0.8333, 0.4422], ["Ga", 0.5, 0.3333, 0.4422], ["Ga", 0.6667, 0.6667, 0.4422], ["Ga", 0.8333, 1.0, 0.4422], ["Ga", 0.6667, 0.1667, 0.4422], ["Ga", 0.8333, 0.5, 0.4422], ["Ga", 0.0, 0.8333, 0.4422], ["Ga", 1.0, 0.3333, 0.4422], ["N", 0.0, 0.5, 0.4282], ["N", 0.1667, 0.8333, 0.4282], ["N", 0.0, 0.0, 0.4282], ["N", 0.1667, 0.3333, 0.4282], ["N", 0.3333, 0.6667, 0.4282], ["N", 0.3333, 0.1667, 0.4282], ["N", 0.5, 0.5, 0.4282], ["N", 0.6667, 0.8333, 0.4282], ["N", 0.5, 0.0, 0.4282], ["N", 0.6667, 0.3333, 0.4282], ["N", 0.8333, 0.6667, 0.4282], ["N", 0.8333, 0.1667, 0.4282], ["Ga", 0.0, 0.5, 0.3855], ["Ga", 0.1667, 0.8333, 0.3855], ["Ga", 0.0, 0.0, 0.3855], ["Ga", 0.1667, 0.3333, 0.3855], ["Ga", 0.3333, 0.6667, 0.3855], ["Ga", 0.3333, 0.1667, 0.3855], ["Ga", 0.5, 0.5, 0.3855], ["Ga", 0.6667, 0.8333, 0.3855], ["Ga", 0.5, 0.0, 0.3855], ["Ga", 0.6667, 0.3333, 0.3855], ["Ga", 0.8333, 0.6667, 0.3855], ["Ga", 0.8333, 0.1667, 0.3855], ["N", 0.1667, 0.6667, 0.3715], ["N", 0.3333, 1.0, 0.3715], ["N", 0.1667, 0.1667, 0.3715], ["N", 0.3333, 0.5, 0.3715], ["N", 0.5, 0.8333, 0.3715], ["N", 0.5, 0.3333, 0.3715], ["N", 0.6667, 0.6667, 0.3715], ["N", 0.8333, 1.0, 0.3715], ["N", 0.6667, 0.1667, 0.3715], ["N", 0.8333, 0.5, 0.3715], ["N", 0.0, 0.8333, 0.3715], ["N", 1.0, 0.3333, 0.3715], ["H", 0.3333, 1.0, 0.3493], ["H", 0.1667, 0.1667, 0.3493], ["H", 0.3333, 0.5, 0.3493], ["H", 0.5, 0.8333, 0.3493], ["H", 0.6667, 0.6667, 0.3493], ["H", 0.6667, 0.1667, 0.3493], ["H", 0.8333, 0.5, 0.3493], ["H", 0.0, 0.8333, 0.3493], ["H", 1.0, 0.3333, 0.3493], ["Ga", 0.9991, 0.4937, 0.0025], ["Ga", 0.1621, 0.8241, 0.0027], ["Ga", 0.0043, 0.9962, 0.0007], ["Ga", 0.1659, 0.3311, 0.001], ["Ga", 0.3337, 0.6634, 0.9983], ["Ga", 0.3379, 0.1689, 0.002], ["Ga", 0.5001, 0.496, 0.0004], ["Ga", 0.6681, 0.8275, 0.9984], ["Ga", 0.5017, 0.0014, 0.9975], ["Ga", 0.6731, 0.3371, 0.9992], ["Ga", 0.8363, 0.6627, 0.0001], ["Ga", 0.8352, 0.1638, 0.9979], ["N", 0.1689, 0.6606, 0.0149], ["N", 0.3338, 0.9973, 0.0133], ["N", 0.1685, 0.165, 0.0149], ["N", 0.3338, 0.4983, 0.0138], ["N", 0.502, 0.8334, 0.0118], ["N", 0.5049, 0.3324, 0.0143], ["N", 0.6681, 0.6635, 0.0136], ["N", 0.8349, 0.9961, 0.0127], ["N", 0.6686, 0.1659, 0.0122], ["N", 0.8354, 0.4987, 0.0156], ["N", 0.9985, 0.8301, 0.0149], ["N", 0.999, 0.3264, 0.0145], ["Ga", 0.1674, 0.6654, 0.057], ["Ga", 0.3342, 0.9999, 0.0564], ["Ga", 0.1667, 0.1665, 0.0571], ["Ga", 0.3334, 0.5002, 0.0564], ["Ga", 0.5003, 0.8336, 0.0554], ["Ga", 0.5014, 0.3338, 0.0568], ["Ga", 0.6672, 0.6667, 0.0563], ["Ga", 0.8333, 0.9996, 0.0558], ["Ga", 0.6671, 0.1667, 0.0556], ["Ga", 0.8331, 0.4999, 0.0572], ["Ga", 0.999, 0.8328, 0.0571], ["Ga", 0.9994, 0.3317, 0.0568], ["N", 0.0, 0.5, 0.0706], ["N", 0.1667, 0.8333, 0.0706], ["N", 0.0, 0.0, 0.0706], ["N", 0.1667, 0.3333, 0.0706], ["N", 0.3333, 0.6667, 0.0706], ["N", 0.3333, 0.1667, 0.0706], ["N", 0.5, 0.5, 0.0706], ["N", 0.6667, 0.8333, 0.0706], ["N", 0.5, 0.0, 0.0706], ["N", 0.6667, 0.3333, 0.0706], ["N", 0.8333, 0.6667, 0.0706], ["N", 0.8333, 0.1667, 0.0706], ["Ga", 0.0, 0.5, 0.1133], ["Ga", 0.1667, 0.8333, 0.1133], ["Ga", 0.0, 0.0, 0.1133], ["Ga", 0.1667, 0.3333, 0.1133], ["Ga", 0.3333, 0.6667, 0.1133], ["Ga", 0.3333, 0.1667, 0.1133], ["Ga", 0.5, 0.5, 0.1133], ["Ga", 0.6667, 0.8333, 0.1133], ["Ga", 0.5, 0.0, 0.1133], ["Ga", 0.6667, 0.3333, 0.1133], ["Ga", 0.8333, 0.6667, 0.1133], ["Ga", 0.8333, 0.1667, 0.1133], ["N", 0.1667, 0.6667, 0.1273], ["N", 0.3333, 1.0, 0.1273], ["N", 0.1667, 0.1667, 0.1273], ["N", 0.3333, 0.5, 0.1273], ["N", 0.5, 0.8333, 0.1273], ["N", 0.5, 0.3333, 0.1273], ["N", 0.6667, 0.6667, 0.1273], ["N", 0.8333, 1.0, 0.1273], ["N", 0.6667, 0.1667, 0.1273], ["N", 0.8333, 0.5, 0.1273], ["N", 0.0, 0.8333, 0.1273], ["N", 1.0, 0.3333, 0.1273], ["Ga", 0.1667, 0.6667, 0.17], ["Ga", 0.3333, 1.0, 0.17], ["Ga", 0.1667, 0.1667, 0.17], ["Ga", 0.3333, 0.5, 0.17], ["Ga", 0.5, 0.8333, 0.17], ["Ga", 0.5, 0.3333, 0.17], ["Ga", 0.6667, 0.6667, 0.17], ["Ga", 0.8333, 1.0, 0.17], ["Ga", 0.6667, 0.1667, 0.17], ["Ga", 0.8333, 0.5, 0.17], ["Ga", 0.0, 0.8333, 0.17], ["Ga", 1.0, 0.3333, 0.17], ["N", 0.0, 0.5, 0.184], ["N", 0.1667, 0.8333, 0.184], ["N", 0.0, 0.0, 0.184], ["N", 0.1667, 0.3333, 0.184], ["N", 0.3333, 0.6667, 0.184], ["N", 0.3333, 0.1667, 0.184], ["N", 0.5, 0.5, 0.184], ["N", 0.6667, 0.8333, 0.184], ["N", 0.5, 0.0, 0.184], ["N", 0.6667, 0.3333, 0.184], ["N", 0.8333, 0.6667, 0.184], ["N", 0.8333, 0.1667, 0.184], ["Ga", 0.0, 0.5, 0.2267], ["Ga", 0.1667, 0.8333, 0.2267], ["Ga", 0.0, 0.0, 0.2267], ["Ga", 0.1667, 0.3333, 0.2267], ["Ga", 0.3333, 0.6667, 0.2267], ["Ga", 0.3333, 0.1667, 0.2267], ["Ga", 0.5, 0.5, 0.2267], ["Ga", 0.6667, 0.8333, 0.2267], ["Ga", 0.5, 0.0, 0.2267], ["Ga", 0.6667, 0.3333, 0.2267], ["Ga", 0.8333, 0.6667, 0.2267], ["Ga", 0.8333, 0.1667, 0.2267], ["N", 0.1667, 0.6667, 0.2406], ["N", 0.3333, 1.0, 0.2406], ["N", 0.1667, 0.1667, 0.2406], ["N", 0.3333, 0.5, 0.2406], ["N", 0.5, 0.8333, 0.2406], ["N", 0.5, 0.3333, 0.2406], ["N", 0.6667, 0.6667, 0.2406], ["N", 0.8333, 1.0, 0.2406], ["N", 0.6667, 0.1667, 0.2406], ["N", 0.8333, 0.5, 0.2406], ["N", 0.0, 0.8333, 0.2406], ["N", 1.0, 0.3333, 0.2406], ["H", 0.3333, 1.0, 0.2629], ["H", 0.1667, 0.1667, 0.2629], ["H", 0.3333, 0.5, 0.2629], ["H", 0.5, 0.8333, 0.2629], ["H", 0.6667, 0.6667, 0.2629], ["H", 0.6667, 0.1667, 0.2629], ["H", 0.8333, 0.5, 0.2629], ["H", 0.0, 0.8333, 0.2629], ["H", 1.0, 0.3333, 0.2629], ["O", 0.4748, 0.8488, 0.7121], ["Y", 0.6026, 0.7322, 0.8614], ["O", 0.5034, 0.9936, 0.6544], ["Y", 0.4949, 0.1816, 0.6833], ["O", 0.9758, 0.3577, 0.708], ["Y", 0.6848, 0.6581, 0.6751], ["O", 0.5251, 0.5006, 0.8498], ["O", 0.3207, 0.9902, 0.7001], ["O", 0.8412, 0.151, 0.9578], ["O", 0.1922, 0.3688, 0.835], ["O", 0.3924, 0.6585, 0.84], ["O", 0.6337, 0.2134, 0.7731], ["Y", 0.7989, 0.214, 0.7452], ["O", 0.1284, 0.2107, 0.773], ["O", 0.3295, 0.1898, 0.6535], ["O", 0.5997, 0.4238, 0.8995], ["Y", 0.8292, 0.9337, 0.8109], ["Y", 0.3318, 0.8148, 0.6772], ["O", 0.3245, 0.3471, 0.8909], ["O", 0.2549, 0.0687, 0.7546], ["O", 0.3274, 0.6547, 0.9576], ["Y", 0.2954, 0.8961, 0.7434], ["O", 0.8166, 0.5548, 0.7785], ["O", 0.0008, 0.8591, 0.7111], ["O", 0.4648, 0.3302, 0.7096], ["Y", 0.6005, 0.0507, 0.8037], ["O", 0.1517, 0.7035, 0.8466], ["O", 0.9485, 0.1161, 0.8379], ["Y", 0.299, 0.7466, 0.807], ["O", 0.9562, 0.3591, 0.8699], ["O", 0.9012, 0.5191, 0.9159], ["O", 0.417, 0.2942, 0.7968], ["O", 0.6732, 0.1797, 0.7042], ["Y", 0.9932, 0.1937, 0.6818], ["Y", 0.1536, 0.0125, 0.678], ["Y", 0.8187, 0.3649, 0.6787], ["O", 0.485, 0.0087, 0.9563], ["O", 0.3206, 0.1749, 0.961], ["O", 0.0432, 0.0183, 0.9597], ["Y", 0.8571, 0.995, 0.9341], ["O", 0.168, 0.0246, 0.8459], ["Be", 0.1534, 0.5026, 0.6551], ["Y", 0.2825, 0.9788, 0.9404], ["O", 0.9758, 0.4745, 0.963], ["O", 0.673, 0.8167, 0.9576], ["O", 0.2952, 0.6344, 0.6509], ["O", 0.5023, 0.5119, 0.6515], ["Y", 0.3226, 0.4594, 0.9301], ["O", 0.1604, 0.4887, 0.9103], ["Y", 0.1354, 0.1891, 0.8663], ["Y", 0.7901, 0.414, 0.8724], ["Y", 0.6659, 0.9732, 0.6874], ["O", 0.5503, 0.5727, 0.771], ["O", 0.8008, 0.7698, 0.8392], ["Y", 0.5023, 0.8272, 0.9288], ["O", 0.3012, 0.8173, 0.9088], ["O", 0.655, 0.9285, 0.8355], ["O", 0.1637, 0.3013, 0.9607], ["Be", 0.478, 0.4206, 0.8788], ["O", 0.9754, 0.1498, 0.9013], ["O", 0.5108, 0.643, 0.9081], ["O", 0.6541, 0.7298, 0.7168], ["O", 0.6957, 0.3684, 0.9592], ["Y", 0.1762, 0.5271, 0.8631], ["O", 0.9675, 0.3835, 0.7696], ["O", 0.8595, 0.6787, 0.6509], ["O", 0.6897, 0.2235, 0.8377], ["O", 0.8244, 0.5195, 0.8341], ["O", 0.7198, 0.2166, 0.9031], ["Y", 0.4, 0.4875, 0.8115], ["O", 0.823, 0.1774, 0.6541], ["Y", 0.0194, 0.2768, 0.8015], ["Y", 0.9981, 0.688, 0.6874], ["O", 0.1584, 0.3638, 0.6525], ["Y", 0.3434, 0.3001, 0.7489], ["Y", 0.2686, 0.0648, 0.8022], ["O", 0.8402, 0.6411, 0.9603], ["Y", 0.7651, 0.6544, 0.746], ["O", 0.6868, 0.9215, 0.8986], ["Be", 0.8503, 0.5015, 0.95], ["Y", 0.1309, 0.6437, 0.9335], ["Y", 0.6621, 0.3789, 0.8029], ["Y", 0.0129, 0.0228, 0.7429], ["O", 0.3169, 0.486, 0.7221], ["O", 0.1707, 0.6946, 0.7162], ["O", 0.4526, 0.8687, 0.7727], ["Y", 0.6624, 0.5983, 0.933], ["O", 0.8104, 0.0901, 0.7828], ["O", 0.0043, 0.0384, 0.6519], ["O", 0.6488, 0.3265, 0.6509], ["O", 0.0161, 0.5094, 0.6528], ["O", 0.4941, 0.4888, 0.9606], ["Y", 0.1325, 0.4997, 0.7392], ["Be", 0.1743, 0.1677, 0.9591], ["Y", 0.939, 0.3196, 0.9224], ["O", 0.6709, 0.8318, 0.6539], ["O", 0.3901, 0.9797, 0.8251], ["Y", 0.7812, 0.1135, 0.8667], ["O", 0.1438, 0.7986, 0.9635], ["O", 0.3648, 0.0885, 0.9004], ["Y", 0.9457, 0.7062, 0.8114], ["O", 0.8542, 0.0614, 0.7175], ["O", 0.9008, 0.8485, 0.7752], ["O", 0.7984, 0.5464, 0.7052], ["O", 0.1612, 0.1826, 0.7066], ["Y", 0.3405, 0.3833, 0.6816], ["Y", 0.5599, 0.2344, 0.9241], ["Y", 0.2795, 0.9247, 0.8659], ["O", 0.2804, 0.5697, 0.7794], ["O", 0.1607, 0.8357, 0.6532], ["O", 0.1647, 0.8196, 0.7863], ["Y", 0.4747, 0.6922, 0.7445]]}, "definitions": "The barrier for holes is the channel's valence edge less the insulator's, and that for electrons is the insulator's conduction edge less the channel's. By our own rule, the glass's valence edge passes over one filled level for every 20 anions, which in oxides usually puts it 0.2 to 0.7 eV under the highest, and with nitrogen can put it further. Its conduction edge passes over up to as many empty levels that are spread over fewer than ten atoms.", "run_times": ["r²SCAN and HSE06 on the channel's crystal (4 atoms): 11 s on 16 vCPUs (Intel Xeon).", "melt, quench and vibrations of the glass with PET-MAD, 6 runs (98 atoms): 965 to 1,027 s each on 4 vCPUs (Intel Xeon).", "r²SCAN relaxation of the glass in the DFT code, 6 runs (98 atoms): 163 to 1,321 s each on 16 vCPUs (AMD EPYC, Intel Xeon).", "levels of the glass in the DFT code, once with HSE06 and twice with dielectric-dependent PBE0, 6 runs (98 atoms): 182 to 1,162 s each on 16 vCPUs (AMD EPYC, Intel Xeon).", "melt and quench of the insulator on the channel with PET-MAD, 10 runs (280 atoms): 864 to 1,283 s each on 16 vCPUs (AMD EPYC, Intel Xeon).", "r²SCAN relaxation of the stack in the DFT code, 10 runs (370 atoms): 314 to 1,028 s each on 16 vCPUs (AMD EPYC, Intel Xeon)."]}